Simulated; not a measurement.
{"formula": "C26H31NO4", "space_group": "P1", "property": "Bader charges", "method": {"name": "r²SCAN+rVV10, with Bader's analysis of the density", "program": "our DFT code", "known_error": "In our tests on over 100 crystals, our DFT code's and VASP's mean charges of an element differed by 0.01 e in the median, and by about 0.3 e at most, in perchlorates, where our DFT code's match a calculation with all the electrons."}, "notes": ["Sites are numbered by element in the order of the structure's list, and are given only where an element's atoms differ by 0.05 e or more.", "A Bader charge is not an oxidation state: in a salt it's usually smaller, and in an alloy it also counts how the atoms share the space.", "Our own script averages the atoms' charges, and gives any maximum of the density on a bond between two like atoms of a non-metal or metalloid to those atoms.", "The remaining notes are on the crystal's structure and ground state.", "In a crystal of molecules, the gap in r²SCAN+rVV10 was typically 35 to 45% narrower than by G₀W₀ in our tests."], "structure": {"cell": {"a": 7.494, "b": 8.34, "c": 9.855, "alpha": 80.06, "beta": 67.92, "gamma": 65.34}, "sites": [["C", "1a", 0, 0, 0], ["C", "1a", 0.0083, 0.1731, 0.1854], ["C", "1a", 0.0093, 0.0131, 0.8398], ["C", "1a", 0.1167, 0.7803, 0.5399], ["C", "1a", 0.1459, 0.6219, 0.6182], ["C", "1a", 0.1847, 0.8286, 0.0082], ["C", "1a", 0.2189, -0.0036, 0.7302], ["C", "1a", 0.2234, 0.9571, 0.3127], ["C", "1a", 0.2428, 0.7852, 0.3942], ["C", "1a", 0.3012, 0.4658, 0.5512], ["C", "1a", 0.3948, 0.9108, 0.7613], ["C", "1a", 0.395, 0.6278, 0.3271], ["C", "1a", 0.3985, 0.8262, 0.9076], ["C", "1a", 0.4248, 0.4683, 0.4053], ["C", "1a", 0.4577, 0.3243, 0.8877], ["C", "1a", 0.6108, 0.9451, 0.5206], ["C", "1a", 0.6085, 0.1487, 0.066], ["C", "1a", 0.7875, 0.9877, 0.0936], ["C", "1a", 0.836, 0.1806, 0.8152], ["C", "1a", 0.8803, 0.337, 0.8342], ["C", "1a", 0.8971, 0.4839, 0.026], ["C", "1a", 0.8921, 0.4941, 0.4457], ["C", "1a", 0.9211, 0.488, 0.158], ["C", "1a", 0.9277, 0.3278, 0.9717], ["C", "1a", 0.9697, 0.3335, 0.2411], ["C", "1a", 0.9929, 0.1676, 0.0487], ["H", "1a", 0.0487, 0.6197, 0.7317], ["H", "1a", 0.1609, 0.7231, 0.9735], ["H", "1a", 0.1873, 0.7951, 0.1193], ["H", "1a", 0.2134, 0.0541, 0.3799], ["H", "1a", 0.2233, 0.0496, 0.6209], ["H", "1a", 0.3246, 0.3425, 0.6133], ["H", "1a", 0.3563, 0.9369, 0.2115], ["H", "1a", 0.3169, 0.2955, 0.9355], ["H", "1a", 0.428, 0.4442, 0.9393], ["H", "1a", 0.4933, 0.6309, 0.2139], ["H", "1a", 0.4865, 0.3517, 0.7707], ["H", "1a", 0.4603, 0.1333, 0.1227], ["H", "1a", 0.5052, 0.687, 0.8869], ["H", "1a", 0.5338, 0.0889, 0.5162], ["H", "1a", 0.5489, 0.9768, 0.9123], ["H", "1a", 0.5467, 0.3474, 0.3524], ["H", "1a", 0.5414, 0.8868, 0.4729], ["H", "1a", 0.5944, 0.268, 0.1099], ["H", "1a", 0.7766, 0.9064, 0.4597], ["H", "1a", 0.7519, 0.4621, 0.8295], ["H", "1a", 0.7338, 0.5737, 0.4449], ["H", "1a", 0.7692, 0.9775, 0.2098], ["H", "1a", 0.7828, 0.869, 0.0646], ["H", "1a", 0.8392, 0.185, 0.7023], ["H", "1a", 0.8421, 0.6075, 0.9677], ["H", "1a", 0.8899, 0.4646, 0.5579], ["H", "1a", 0.8899, 0.6124, 0.1994], ["H", "1a", 0.9742, 0.9021, 0.8266], ["H", "1a", 1.0146, 0.3394, 0.7385], ["H", "1a", 0.9963, 0.9019, 0.5921], ["H", "1a", 0.9943, 0.5658, 0.3905], ["O", "1a", 0.0353, 0.0249, 0.2745], ["O", "1a", 0.4794, 0.9015, 0.9781], ["O", "1a", 0.5921, 0.8826, 0.6669], ["O", "1a", 0.9697, 0.3281, 0.3799], ["N", "1a", 0.634, 0.173, 0.9097]], "relaxed_in": "r²SCAN+rVV10", "starting_structure": "a measured one from the Crystallography Open Database"}, "values": {"mean_charges_e": {"C": 0.16, "H": 0.05, "O": -1.16, "N": -1.1}, "charges_of_unlike_sites_e": {"C1": 0.06, "C2": 0.53, "C3": 0.05, "C4": -0.04, "C5": -0.04, "C6": 0.01, "C7": -0.02, "C8": 0.43, "C9": -0.02, "C10": -0.05, "C11": 0.44, "C12": -0.06, "C13": 0.56, "C14": -0.04, "C15": 0.32, "C16": 0.46, "C17": 0.33, "C18": 0.01, "C19": 0.37, "C20": 0.0, "C21": -0.05, "C22": 0.46, "C23": -0.03, "C24": -0.03, "C25": 0.51, "C26": -0.01, "H1": 0.05, "H2": 0.0, "H3": 0.04, "H4": 0.05, "H5": 0.03, "H6": 0.04, "H7": 0.09, "H8": 0.05, "H9": -0.01, "H10": 0.07, "H11": 0.02, "H12": 0.03, "H13": 0.0, "H14": 0.02, "H15": 0.6, "H16": 0.05, "H17": 0.03, "H18": 0.0, "H19": 0.07, "H20": 0.01, "H21": 0.04, "H22": 0.01, "H23": 0.01, "H24": 0.0, "H25": 0.04, "H26": 0.05, "H27": 0.05, "H28": 0.0, "H29": 0.02, "H30": 0.05, "H31": 0.04}, "mean_basin_volumes_Å3": {"C": 9.0, "H": 6.4, "O": 14.6, "N": 10.4}}, "ground_state": {"method": "r²SCAN+rVV10", "program": "our DFT code", "energy_above_hull_meV_per_atom": 189, "magnetic_order": "none"}, "notes_on_the_results": {"notes": ["The basins leave out 3% of the cell, where the density is under 0.001 electrons per bohr³.", "The remaining notes are on the crystal's structure and ground state.", "Its volume ends 5% smaller than in the measured structure from which it began. The calculation leaves out thermal and zero-point expansion."]}, "run_times": {"this_property": ["Our DFT code, r²SCAN+rVV10 single point with Bader charges (62 atoms, 80 k-points): 49 s on 16 vCPUs (AMD EPYC)."]}}